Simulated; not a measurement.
{"formula": "Hf4MnN2", "space_group": "Cmcm", "property": "magnetic ordering temperature, exchange couplings and magnons", "method": {"name": "r²SCAN linear response, with a classical Monte Carlo", "program": "The DFT code and UppASD 6.0.2"}, "notes": ["The spins are turned slightly, with all the electrons free to relax, and the energy is mapped on E = −Σ J e·e over pairs of unit vectors, so a positive J favours parallel spins.", "The Curie–Weiss temperature is much rougher than an ordering temperature, and can have the wrong sign where couplings compete.", "A coupling's neighbours are the number of such pairs that an atom of its first site has, on average.", "An element's sites are numbered as they come in the structure.", "The values leave out spin–orbit coupling.", "The remaining notes are on the crystal's structure and ground state.", "r²SCAN can give a metal moments that are too large, or that the real one lacks, and can choose the wrong order."], "caution": "Some of these results are doubtful; see the notes after them.", "values": {"neel_temperature_K": 327, "mean_field_temperature_K": 441, "curie_weiss_temperature_K": -269, "model_keeps_the_order": true, "magnon_bandwidth_meV": 170, "fastest_magnon_speed_km_per_s": 87, "slowest_magnon_speed_km_per_s": 35, "mean_spins_with_what_they_induce_μB": {"Mn": 1.77}, "chief_couplings": [{"pair": "Mn–Mn", "distance_Å": 3.26, "neighbours": 2, "spins": "parallel", "J_meV": -7.6}, {"pair": "Mn–Mn", "distance_Å": 5.74, "neighbours": 4, "spins": "parallel", "J_meV": 2.4}, {"pair": "Mn–Mn", "distance_Å": 6.2, "neighbours": 2, "spins": "opposed", "J_meV": -28.8}, {"pair": "Mn–Mn", "distance_Å": 6.52, "neighbours": 2, "spins": "parallel", "J_meV": 11.0}, {"pair": "Mn–Mn", "distance_Å": 7.01, "neighbours": 4, "spins": "opposed", "J_meV": -9.2}, {"pair": "Mn–Mn", "distance_Å": 8.18, "neighbours": 4, "spins": "opposed", "J_meV": -3.9}, {"pair": "Mn–Mn", "distance_Å": 9.78, "neighbours": 2, "spins": "parallel", "J_meV": 5.2}]}, "structure": {"cell": {"a": 3.259, "b": 11.016, "c": 11.483}, "sites": [["Hf", "4a", 0, 0, 0], ["Hf", "4c", 0, 0.4262, 0.25], ["Hf", "8f", 0, 0.268, 0.6119], ["Mn", "4c", 0, 0.1063, 0.25], ["N", "8f", 0, 0.3656, 0.0573]], "relaxed_in": "r²SCAN", "starting_structure": "a calculated one from the Alexandria database"}, "ground_state": {"method": "r²SCAN", "program": "dft", "energy_above_hull_meV_per_atom": 62, "magnetic_order": "antiferromagnetic"}, "notes_on_the_results": {"notes": ["In this calculation it is a metal. The moments on Hf2 (0.24 μB) and Hf3 (0.15 μB) count as induced, and not as spins. Induced moments are by Hirshfeld's partitioning.", "All of one atom's couplings add up to: Mn +114 meV. In such a sum each counts as positive where it favours this order. The model fades them out between 12 and 24 Å, and each sum is of the faded ones, though the chief couplings are given whole. In the model, parallel spins lie 92 meV per spin above this order, with the structure held.", "In the model this order is stable against every small turn, so no spiral, canting or other order lies lower.", "Couplings that oppose this order cancel 36% of those that favour it. The Monte Carlo's figure is sensitive to errors in that share.", "The magnons are from linear spin-wave theory without anisotropy. The higher magnons would be broadened by the electrons' spin flips.", "The response is on a k-mesh of 625 points, with a smearing of 0.1 eV.", "A metal's distant couplings converge slowly. In our test on 142 metals of up to 16 atoms, by the force theorem, a k-mesh 1.5 times as fine, with the couplings faded out by 36 Å, changed the mean-field temperature by a median 1%. It changed those stiffnesses and magnon speeds that we would give as values by a median 3%, and one in ten by over 14%, and it reversed the order's stability against small turns in 9 of the metals."]}, "run_times": {"this_property": ["r²SCAN single point (14 atoms, 80 k-points, spin-polarised, light settings): 39 s on 4 vCPUs (Intel Xeon).", "r²SCAN single point with exchange couplings (14 atoms, 625 k-points, spin-polarised): 4.3 min on 60 vCPUs (Intel Xeon).", "UppASD, classical Heisenberg Monte Carlo temperature scan with the model's ground state and spin waves (2 spins and 560 couplings per cell, supercells of some thousands of spins): 4.7 min on 2 vCPUs (Intel Xeon).", "Together these used 4.5 vCPU-hours."]}}